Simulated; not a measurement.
{"formula": "Ag2In2GeS6", "space_group": "Cc", "property": "refractive index and optical absorption", "method": {"name": "r²SCAN by independent particles, moved to HSE06's gap, without excitons, local fields, phonons or spin–orbit coupling", "program": "dft", "known_error": "In our tests on 54 crystals with direct gaps over 1.2 eV, it missed the refractive index measured below the gap by 3% on average, while Abbe numbers were about a quarter too high, and absorption near the edge was often only half the measured."}, "notes": ["The onsets share the error of HSE06's gap. In our tests on 80 compounds of Cu or Ag, HSE06 missed the measured gap by 0.35 eV on average, and was usually too narrow.", "The remaining notes are on the crystal's structure and ground state.", "r²SCAN puts Cu's and Ag's filled d levels too high, so such a compound's gap is typically 0.6 to 1.1 eV too narrow, and can close."], "caution": "Some of these results are doubtful; see the notes after them.", "values": {"refractive_index_at_long_wavelengths": 2.41, "electronic_permittivity": 5.82, "refractive_index_at_589_nm": 2.6, "refractive_index_at_589_nm_by_polarisation": {"along b": 2.57, "at 32° from c": 2.61, "at 13° from a": 2.62}, "birefringence_at_long_wavelengths": 0.034, "birefringence_at_589_nm": 0.047, "abbe_number": null, "onset_of_direct_absorption_at_1_per_μm_eV": 2.31, "onset_above_band_gap_eV": 0.24, "onset_of_direct_absorption_at_10_per_μm_eV": 3.5, "direct_absorption_at_589_nm_per_μm": 0.043, "efficiency_of_an_ideal_solar_cell_0.5_μm_thick_by_direct_absorption_percent": 14.7}, "structure": {"cell": {"a": 12.338, "b": 7.255, "c": 12.313, "beta": 109.51}, "sites": [["Ag", "4a", 0, 0.0888, 0], ["Ag", "4a", 0.1991, 0.2845, 0.6499], ["In", "4a", 0.0192, 0.4062, 0.3017], ["In", "4a", 0.3398, 0.0652, 0.9984], ["Ge", "4a", 0.2724, 0.235, 0.2431], ["S", "4a", 0.0085, 0.2613, 0.4812], ["S", "4a", 0.1985, 0.0065, 0.8007], ["S", "4a", 0.2005, 0.2579, 0.0542], ["S", "4a", 0.2207, 0.4841, 0.3175], ["S", "4a", 0.3929, 0.2243, 0.6142], ["S", "4a", 0.4608, 0.2405, 0.2961]], "relaxed_in": "r²SCAN", "starting_structure": "a calculated one from the Materials Project"}, "ground_state": {"method": "r²SCAN", "program": "dft", "energy_above_hull_meV_per_atom": 0, "magnetic_order": "none"}, "notes_on_the_results": {"notes": ["Every transition is moved up by 0.69 eV, which makes the least direct gap 2.07 eV, as in HSE06. That is also its band gap.", "The transition across r²SCAN's least direct gap, at Γ, is weak: its Kane energy 2|p|²/m is 0.10 eV, as a mean over polarisations. The first transition at that point whose mean Kane energy is 1 eV or more lies 0.19 eV higher.", "Some polarisation reaches 1 per μm at 2.27 eV, and at 2.37 eV all of them do, a spread of 0.09 eV. The first polarisation lies at 16° from a and the last along b, 90° apart.", "Up to 9 eV, the mean ε₂, smoothed, has a peak of 8.0 at 5.9 eV.", "Light of 589 nm lies above the direct gap, so the index there is the real part of a complex one, which we haven't tested and which can change fast with the wavelength. The mean index rises by 0.1553 from 656 to 486 nm, for an Abbe number of 10.3, which doesn't count, since the crystal absorbs at or near those wavelengths.", "Sunlight (AM1.5G) offers 13.1 mA/cm² above the band gap of 2.07 eV, of which a film 500 nm thick on a mirror, with no reflection at its front, absorbs 9.1. With only the radiative loss of a perfect absorber with that gap, a film's efficiency would be 14.7%.", "The remaining notes are on the crystal's structure and ground state.", "Learned potentials relaxed some other structures of this formula and put them higher, and DFT didn't calculate them, so one may still be lower."]}, "run_times": {"this_property": ["HSE06 single point (22 atoms, 36 k-points): 38 s on 32 vCPUs (AMD EPYC).", "r²SCAN single point with independent-particle optics, 2 runs (22 atoms, 32 k-points): 63 s (1 k-point for the optics, 33 empty bands) and 40 min (96 empty bands) on 4 vCPUs (AMD EPYC).", "Together these used 3.1 vCPU-hours."]}}